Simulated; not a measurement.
{"property": "binding energies and charge levels of a defect pair", "host": "monoclinic HfO₂", "formula": "HfO2", "space_group": "P2_1/c", "defect": "an interstitial H next to an interstitial H", "symbol": "H_i–H_i", "method": "The defects' values and the gaps are calculated by DFT, and not measured. The main ones are the hybrid HSE06's, with PBE0's and r²SCAN's beside them where those were obtained. The program is the DFT code, a plane-wave PAW code, at 420 eV, with one mean-value k-point in each supercell. In every functional the cell is held at r²SCAN's lattice, and the host's sites and the distances between them are r²SCAN's. At each charge r²SCAN relaxed many starts in the small cell (sites, bonds made or broken, spins and random moves), and the best of those in the main cell. HSE06 then relaxed the best few at the charges that might be stable, with further starts where a carrier might settle on one atom. PBE0, whose gap is wider, relaxed HSE06's lowest states again. Charged cells have Kumagai and Oba's correction (Phys. Rev. B 89, 195205), by our own code, with the static permittivity. Band edges are the perfect crystal's in the same functional, a hybrid's from a coarse mesh plus r²SCAN's change to a fine one, and they aren't shifted to the measured gap. As a check of the size, r²SCAN's lowest structures were relaxed again in the large cell. There is no spin–orbit coupling, dispersion term or vibrational energy. Each run's spin is collinear and fixed. Open shells with no net spin were tried only on dangling bonds in a covalent crystal, or where some moments had turned over by themselves. Holes on separate anions were mostly tried only with parallel spins, so their net spin is undecided.", "known_error": "Against 60 measured levels of pairs, most of them in Si and none a deep one in an oxide, this method's HSE06 missed by 0.09 eV on average and by at most 0.42, so close levels or spins may be in the wrong order, and 14 of the 60 came out metastable or at or beyond a band's edge. Against 18 measured binding energies HSE06 missed by 0.21 eV on average and by at most 0.74, nearly always binding too strongly. Other functionals' values weren't checked against measurements. Levels in wide-gap oxides and nitrides are probably less sure, since they move with the share of exact exchange. The large cell moved about 95% of r²SCAN's levels and bindings by 0.09 eV or less, though it tends to move a layered host's further. Searching 61 defects again, with three times the random moves, found a lower state in HSE06 for 5 of them, by 0.2 to 0.5 eV, and at 7 of 183 stable charges.", "definitions": "The two parts are nearest neighbours of their kinds of site, and an interstitial lies beside its partner or on an atom beside it. A binding energy is the separate parts' energy less the pair's, so it's positive where they attract. At a fixed charge the parts share it in the cheapest way that their counted states allow, which may leave a hole (h⁺) or an electron (e⁻) to the crystal. At a given Fermi level each has its own stable charge, and electrons come and go at that level. A neutral defect is the lowest of its neutral state and its charged ones with their carriers given to the crystal, at the band's edge or self-trapped. Each charge has the lowest sites, shape and spin that were found for it, so a level may join states on unlike sites. Levels are thermodynamic. Stable charges, structures and unlabelled values are HSE06's. A level at or just beyond an edge is of a localised state, and may lie inside the real gap, above all where HSE06's is too narrow. Another functional's values are for the same charges, from its own valence band, and may lie outside its own gap. They're left out where no such state was obtained in it, or its lowest isn't counted. A state isn't counted if a carrier has over 30% of its weight spread on the far half of the atoms, so shallow, hydrogen-like levels are missing, and such a donor or acceptor shows as charged across the gap. Nor is one in which the host breaks down at an extreme charge, by joining its anions with more holes than the parts bring or by further atoms leaving their sites, though most that have a milder charge's shape do count, as do most pairs with v_O at +2. Such states weren't searched in full. A state's energy is its cell's less the perfect cell's, with its electrons exchanged at the valence band's top and no reservoir for its atoms. Its nearest atoms are in Å from its middle. An atom's moment is the spin in its share of the cell, which can be a neighbour's dangling bond's. A small v is a vacancy.", "band_gap_eV": {"HSE06": 5.69, "PBE0": 6.45, "r2SCAN": 4.59}, "binding_energies": {"at_fixed_charge": [{"reaction": "H_i(+1) + H_i(+1) → H_i–H_i(+2)", "binding_eV": {"HSE06": -0.15, "PBE0": -0.15, "r2SCAN": -0.15, "r2SCAN_in_the_large_cell": -0.13}}, {"reaction": "H_i(-1) + H_i(+1) → H_i–H_i(0)", "binding_eV": {"HSE06": 1.04, "PBE0": 1.05, "r2SCAN": 1.09, "r2SCAN_in_the_large_cell": 1.1}}, {"reaction": "H_i(-1) + H_i(-1) → H_i–H_i(-2)", "binding_eV": {"HSE06": -0.09, "PBE0": -0.09, "r2SCAN": -0.09, "r2SCAN_in_the_large_cell": -0.1}}], "by_fermi_level_in_HSE06": [{"fermi_level": "the host's own trapped hole's", "reaction": "H_i(+1) + H_i(+1) → H_i–H_i(+2)", "binding_eV": {"HSE06": -0.15}}, {"fermi_level": "mid-gap", "reaction": "H_i(+1) + H_i(+1) → H_i–H_i(+2)", "binding_eV": {"HSE06": -0.15}}, {"fermi_level": "the conduction band's bottom", "reaction": "H_i(-1) + H_i(-1) → H_i–H_i(-2)", "binding_eV": {"HSE06": -0.09}}], "between_neutral_defects_in_HSE06": {"binding_eV": {"HSE06": 3.82}, "with_their_carriers_in_the_crystal": []}}, "stable_charges_in_HSE06": [2, 0, -2], "charge_transition_levels": [{"transition": "(+2/0)", "above_valence_band_eV": {"HSE06": 3.46, "PBE0": 3.84, "r2SCAN": 2.63, "r2SCAN_in_the_large_cell": 2.62}, "below_conduction_band_in_HSE06_eV": 2.23}, {"transition": "(0/-2)", "above_valence_band_eV": {"HSE06": 4.62, "PBE0": 5.01, "r2SCAN": 3.84, "r2SCAN_in_the_large_cell": 3.84}, "below_conduction_band_in_HSE06_eV": 1.07}], "levels_of_metastable_charges_between": [{"transition": "(+2/+1)", "above_valence_band_eV": {"HSE06": 5.31, "r2SCAN": 4.24}, "below_conduction_band_in_HSE06_eV": 0.38}, {"transition": "(+1/0)", "above_valence_band_eV": {"HSE06": 1.6, "r2SCAN": 1.01}, "below_conduction_band_in_HSE06_eV": 4.08}, {"transition": "(0/-1)", "above_valence_band_eV": {"HSE06": 5.55, "r2SCAN": 4.67}, "below_conduction_band_in_HSE06_eV": 0.14}, {"transition": "(-1/-2)", "above_valence_band_eV": {"HSE06": 3.69, "r2SCAN": 3.01}, "below_conduction_band_in_HSE06_eV": 1.99}], "parts_alone": {"H_i": {"stable_charges_in_HSE06": [1, -1], "charge_transition_levels": [{"transition": "(+1/-1)", "above_valence_band_eV": {"HSE06": 4.05, "PBE0": 4.44, "r2SCAN": 3.25, "r2SCAN_in_the_large_cell": 3.24}, "below_conduction_band_in_HSE06_eV": 1.63}], "levels_of_metastable_charges_between": [{"transition": "(+1/0)", "above_valence_band_eV": {"HSE06": 5.44, "r2SCAN": 4.51}, "below_conduction_band_in_HSE06_eV": 0.25}, {"transition": "(0/-1)", "above_valence_band_eV": {"HSE06": 2.67, "r2SCAN": 1.98}, "below_conduction_band_in_HSE06_eV": 3.02}]}}, "states": [{"method": "HSE06", "charge": 2, "stable_for_fermi_levels_eV": [0.0, 3.46], "net_spin_μB": 0, "structure": "One H lies between the sites, with 1 O at 0.97 Å. One H lies between the sites, with 1 O at 0.97 Å. Those two atoms are 2.59 Å apart.", "energy_eV": {"HSE06": -36.92}, "of_which_Kumagai_Oba_correction_eV": 0.41, "nearest_atoms": ["H -0.50 0.05 -1.19", "H 0.50 -0.05 1.19", "O 0.12 0.71 1.66", "O -0.12 -0.71 -1.66", "O 0.50 1.68 -0.81", "O -0.50 -1.69 0.81", "O 1.85 -1.32 2.49", "O -1.86 1.32 -2.49", "Hf 1.83 0.28 -1.55", "Hf -1.83 -0.28 1.55", "O 2.30 -1.21 -0.11", "O -2.31 1.21 0.11", "Hf 0.81 0.17 3.76", "Hf -0.81 -0.18 -3.76", "Hf 1.30 2.46 1.04", "Hf -1.30 -2.47 -1.04", "O 2.30 1.34 2.70", "O -2.31 -1.35 -2.70", "O 0.94 0.85 -3.41", "O -0.95 -0.86 3.41", "Hf -1.23 2.81 -1.09", "Hf 1.22 -2.81 1.09", "O 2.84 1.28 0.09", "O -2.84 -1.28 -0.09", "Hf 3.47 -0.21 1.53", "Hf -3.47 0.21 -1.53"], "next_state_found": {"method": "HSE06", "higher_by_eV": {"HSE06": 0.03}, "net_spin_μB": 0, "structure": "One H lies between the sites, with 1 O at 0.97 Å. One H lies between the sites, with 1 O at 0.97 Å. Those two atoms are 3.68 Å apart."}}, {"method": "HSE06", "charge": 1, "stable_for_fermi_levels_eV": null, "net_spin_μB": 1, "structure": "One H lies between the sites, with 1 O at 0.98 Å. One H lies between the sites, with 1 O at 0.97 Å. Those two atoms are 2.53 Å apart. Its largest moments, in μB, are 0.30 on Hf.", "energy_eV": {"HSE06": -31.612}, "of_which_Kumagai_Oba_correction_eV": 0.132}, {"method": "HSE06", "charge": 0, "stable_for_fermi_levels_eV": [3.46, 4.62], "net_spin_μB": 0, "structure": "One H lies between the sites, with 1 H at 0.74 Å, 2 O at 1.86 to 2.01 Å and 1 Hf at 2.03 Å. One H lies between the sites, with 1 H at 0.74 Å, 4 O at 1.94 to 2.30 Å and 1 Hf at 2.09 Å. Those two atoms are 0.74 Å apart.", "energy_eV": {"HSE06": -30.01}, "of_which_Kumagai_Oba_correction_eV": 0, "nearest_atoms": ["H -0.13 0.34 -0.07", "H 0.13 -0.34 0.07", "O -0.01 1.93 -1.03", "O -1.08 -1.71 0.72", "O 1.82 -1.25 -0.26", "O -0.58 1.05 1.76", "Hf 1.11 0.27 -1.67", "O -0.61 -0.85 -1.98", "Hf 0.67 2.48 0.96", "O 2.23 1.31 -0.02", "Hf -2.24 -0.15 1.43", "Hf 0.68 -2.78 0.96", "O 1.31 -1.25 2.34", "O -2.85 1.32 -0.01"], "next_state_found": {"method": "HSE06", "higher_by_eV": {"HSE06": 0.54}, "net_spin_μB": 0, "structure": "One H lies between the sites, with 3 Hf at 1.98 to 2.35 Å and 4 O at 2.12 to 2.30 Å. One H lies between the sites, with 1 O at 0.96 Å. Those two atoms are 3.00 Å apart."}}, {"method": "HSE06", "charge": -1, "stable_for_fermi_levels_eV": null, "net_spin_μB": 1, "structure": "One H lies between the sites, with 1 H at 0.84 Å, 1 Hf at 2.05 Å and 5 O at 2.10 to 2.39 Å. One H lies between the sites, with 1 H at 0.84 Å, 1 Hf at 2.05 Å and 5 O at 2.11 to 2.37 Å. Those two atoms are 0.84 Å apart. Its largest moments, in μB, are 0.21 on H, 0.21 on H, 0.13 on Hf and 0.12 on Hf.", "energy_eV": {"HSE06": -24.463}, "of_which_Kumagai_Oba_correction_eV": 0.056}, {"method": "HSE06", "charge": -2, "stable_for_fermi_levels_eV": [4.62, 5.69], "net_spin_μB": 0, "structure": "One H lies between the sites, with 2 Hf at 1.98 to 1.99 Å and 4 O at 2.13 to 2.27 Å. One H lies between the sites, with 2 Hf at 1.96 to 2.00 Å and 4 O at 2.14 to 2.24 Å. Those two atoms are 4.83 Å apart.", "energy_eV": {"HSE06": -20.769}, "of_which_Kumagai_Oba_correction_eV": 0.275, "nearest_atoms": ["H 0.94 -1.30 1.81", "H -0.94 1.30 -1.81", "Hf -1.47 1.39 0.08", "Hf 0.95 -3.22 2.29", "Hf 1.41 -1.22 -0.12", "Hf -1.00 -0.62 -2.33", "O -0.42 -2.04 3.28", "O 0.34 0.55 -3.35", "O 2.78 -2.31 1.34", "O 2.15 0.37 1.12", "O -2.83 0.30 -1.41", "O -2.22 2.96 -1.21", "O -0.40 -0.31 -0.34", "O 0.34 -2.91 0.33", "Hf 3.16 -0.77 2.76", "Hf -3.24 1.82 -2.83", "O 0.66 3.32 -2.15", "O 2.09 -2.25 3.98", "O 1.61 0.36 3.76", "O -0.74 0.74 2.08", "O -1.68 2.94 -3.83", "O -2.16 0.33 -4.04", "O 0.24 2.47 0.43"], "next_state_found": {"method": "HSE06", "higher_by_eV": {"HSE06": 0.07}, "net_spin_μB": 0, "structure": "One H lies between the sites, with 3 Hf at 1.96 to 2.18 Å and 4 O at 2.09 to 2.33 Å. One H lies between the sites, with 2 Hf at 1.98 to 2.00 Å and 4 O at 2.14 to 2.24 Å. Those two atoms are 4.20 Å apart."}}, {"method": "HSE06", "charge": -3, "stable_for_fermi_levels_eV": null, "net_spin_μB": 1, "structure": "One H lies between the sites, with 2 Hf at 1.90 to 1.97 Å and 2 O at 2.16 to 2.26 Å. One H lies between the sites, with 3 Hf at 1.96 to 2.22 Å and 4 O at 2.11 to 2.34 Å. Those two atoms are 3.95 Å apart. Its largest moments, in μB, are 0.35 on Hf and 0.23 on Hf.", "energy_eV": {"HSE06": -14.359}, "of_which_Kumagai_Oba_correction_eV": 0.627}, {"method": "HSE06", "charge": -4, "stable_for_fermi_levels_eV": null, "net_spin_μB": 0, "structure": "One H lies between the sites, with 2 Hf at 1.92 to 1.99 Å and 5 O at 2.07 to 2.28 Å. One H lies between the sites, with 3 Hf at 2.08 to 2.24 Å and 5 O at 2.19 to 2.36 Å. Those two atoms are 4.11 Å apart. Of the host's other atoms, these have drawn together: Hf–O from 3.73 to 2.81 Å and Hf–Hf from 3.31 to 2.78 Å.", "energy_eV": {"HSE06": -7.812}, "of_which_Kumagai_Oba_correction_eV": 1.175}], "search": {"charges_tried": [-4, -3, -2, -1, 0, 1, 2], "r2SCAN_relaxations_in_the_small_cell": 389, "r2SCAN_relaxations_in_the_main_cell": 50, "HSE06_relaxations": 20}, "host_crystal": {"lattice": "relaxed in r²SCAN", "primitive_cell_Å": ["5.1140 0.0000 -0.0063", "0.0000 5.1815 0.0000", "-0.8642 0.0000 5.2243"], "atoms_Å": ["Hf 0.8923 0.2168 1.5230", "Hf 3.3574 4.9648 3.6950", "Hf 3.7896 2.8075 1.0828", "Hf 0.4602 2.3740 4.1351", "O -0.1845 3.8465 2.7241", "O 4.4343 1.3350 2.4938", "O 4.0022 1.2557 5.1060", "O 0.2476 3.9258 0.1120", "O 1.6318 0.8613 3.4243", "O 2.6180 4.3202 1.7937", "O 2.1859 3.4521 4.4058", "O 2.0639 1.7294 0.8121"], "static_permittivity_in_r2SCAN_xx_yy_zz": [19.8, 18.3, 15.0], "supercells": {"small": {"atoms": 96, "nearest_image_Å": 10.6}, "main": {"atoms": 144, "nearest_image_Å": 12.4, "matrix": [[-1, 2, -1], [1, 2, 1], [2, -1, -1]], "k_point": [0.23, -0.23, -0.208]}, "large": {"atoms": 288, "nearest_image_Å": 15.9}}}, "notes_on_the_results": {"notes_with_values_in_HSE06_unless_they_name_another_method": ["In HSE06 the host traps a hole by itself, 0.10 eV from the band's edge, so a further one that a defect holds no more than 0.05 eV deeper isn't counted."]}, "run_times": ["search of many r²SCAN relaxations, four at a time, in the small cell, 9 runs (97 to 98 atoms): 2,089 to 4,584 s each on 16 vCPUs (AMD EPYC).", "r²SCAN relaxation, in the main cell, 51 runs: 79 to 753 s each on 8 vCPUs (AMD EPYC, Intel Xeon).", "HSE06 band edges, in the primitive cell (12 atoms): 17 s on 32 vCPUs (AMD EPYC).", "r²SCAN band edges, in the primitive cell, 2 runs (12 atoms): 8 to 42 s each on 32 vCPUs (AMD EPYC).", "HSE06 relaxation, in the main cell, 21 runs: 7 to 35 s each on one H100.", "r²SCAN relaxation, in the large cell: 94 s on 32 vCPUs (AMD EPYC).", "r²SCAN relaxation, in the large cell, 3 runs: 7 s each on one H100.", "PBE0 relaxation, in the main cell, 4 runs: 6 to 7 s each on one H100.", "PBE0 band edges, in the primitive cell (12 atoms): 15 s on 32 vCPUs (AMD EPYC)."]}